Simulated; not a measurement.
{"material": "amorphous SiO₂/largely crystalline HfO₂ with an oxide layer of 75% La and 25% Sn", "family": "dipole layers between amorphous silica and largely crystalline hafnia", "design": {"dopant": "Sn", "codopant": "La", "share": 75}, "added_cations_1e14_per_cm2": {"La": 5.44, "Sn": 1.81}, "method": "Learned potentials made this structure. NEP89 quenched the two films, and PET-MAD relaxed them, and then, with every mass set to 25 u, melted the middle of the stack at 5000 K, held it at 3200 K for 4.5 ps, cooled it to 1400 K in 9 ps and then to 100 K, and relaxed it. r²SCAN at 500 eV (PAW, Γ point, dipole correction) then relaxed it for up to 12 steps, towards 0.12 eV/Å. Atoms tagged 0 stayed where the potentials put them, and those tagged 2 moved as one body. The undoped stacks' and crystalline oxides' values were calculated beforehand in the DFT code, with the same PAW files. A threshold shift is the vacuum step of a blank, which is the same stack with a layer of HfO₂, less this stack's.", "check_against_measurements": "This method missed its check: for six elements, differences between mean shifts were 0.32 V off, where 0.25 was allowed and predicting no change gives 0.44. That supports a large change's direction, and not its size. The other quantities are unchecked. No measured shift was compared for Sn.", "limits": "There is no silicon channel, gate metal or fixed charge, and the layer was put at the interface by hand. The potentials have no explicit long-range electrostatics. PET-MAD's energies favour large dipoles more than r²SCAN's do, so it probably exaggerates differences between layers. The slab's free faces can set its gap. The melt's height is fixed by an assumed volume for each oxide, which the added thickness mostly repeats.", "note": "This is one small glass. Its step scatters from glass to glass by 0.6 to 1.2 V, depending on the layer, so only the mean of many is a prediction. A state's shares are as the DFT code divides it among the atoms, and another division would give other shares.", "zero_of_the_shifts": "The blank only adds HfO₂ to HfO₂, which should shift nothing, yet its vacuum step lies 0.26 ± 0.05 V from that of the stack with no layer, for an unknown cause. So the zero of these shifts is unsure by about that much, and those from the blank were mostly more negative than the measured ones.", "threshold_shift_of_all_cells_V": {"mean": -0.511, "standard_error": 0.065, "cells": 123, "mean_from_the_stack_with_no_layer": -0.237}, "r2SCAN": {"vacuum_step_hafnia_less_silica_eV": 0.39, "slab_gap_eV": 2.284, "highest_filled_state_shares": {"O": 0.95, "Si": 0.0, "Hf": 0.05, "Sn": 0.0, "La": 0.0}, "lowest_empty_state_shares": {"O": 0.58, "Si": 0.03, "Hf": 0.0, "Sn": 0.35, "La": 0.04}, "threshold_shift_V": -1.742, "largest_force_left_eV_per_angstrom": 0.772, "dopants": {"La": {"effective_coordination_number": 5.48, "oxygen_bond_angstrom": 2.453, "share_of_its_oxygens_on_Si": 0.48, "share_of_its_oxygens_on_Hf": 0.44}, "Sn": {"effective_coordination_number": 4.39, "oxygen_bond_angstrom": 2.009, "share_of_its_oxygens_on_Si": 0.67, "share_of_its_oxygens_on_Hf": 0.11}}, "Si_O_Si_bridges": 41, "oxygens_on_one_Si": 14, "O_O_bonds": 0}, "structure_from_the_learned_potentials": {"cell_angstrom": [10.5, 10.5, 29.0], "elements": "O O O O Si O O Si O Si O Si O O O O O Si Si O O Si Si Si O Si O O O Si O O O Si Si O O O Si O Si O O Si O Si O O Si O O O O O Si O O O O O O Si O Si Si O O O Si O O Si O O Hf O O O O O Hf O Hf Hf O O O Hf Hf O Hf Hf O O Hf Hf O O O O O O O O O Hf O O Hf Hf O O O O O O O Hf O O O Hf Hf Hf O Hf Hf O O O Hf O O O Hf O O O Hf O Hf O Hf O Sn O O La La La O O O O O O La O O O Sn O La La O", "tags": "111010101100111010101010011111110101000001110000000000011001110011110001112212122212112122222111111122121221212212112121112111222212211221112122111111111111111111111", "positions_angstrom": [[1.558, 6.553, 12.314], [8.17, 8.425, 9.502], [9.741, 2.503, 11.812], [5.884, 2.443, 5.347], [0.66, 1.972, 11.278], [0.564, 1.267, 5.262], [3.494, 9.755, 12.561], [8.22, 1.629, 8.147], [8.377, 5.974, 9.36], [4.245, 5.069, 10.202], [4.979, 0.571, 7.113], [3.121, 4.092, 7.53], [3.999, 5.454, 14.766], [0.266, 9.366, 9.339], [10.028, 8.109, 11.481], [8.508, 2.124, 5.108], [8.766, 10.367, 11.021], [9.2, 8.319, 5.724], [1.389, 8.274, 8.874], [8.0, 7.351, 5.118], [5.606, 0.95, 9.702], [5.835, 0.018, 8.366], [3.698, 6.788, 15.617], [1.862, 1.843, 8.624], [3.276, 1.653, 5.478], [4.346, 7.802, 8.914], [8.333, 2.073, 9.649], [3.197, 4.887, 8.95], [7.769, 4.074, 11.112], [0.458, 6.742, 11.219], [0.85, 4.354, 15.578], [0.926, 6.904, 9.639], [7.012, 6.582, 7.395], [8.327, 5.601, 10.963], [3.934, 6.487, 6.017], [2.945, 8.508, 9.347], [9.583, 1.3, 7.344], [5.411, 6.386, 5.323], [4.66, 1.943, 6.297], [0.157, 7.94, 5.075], [6.974, 6.236, 5.794], [1.1, 0.534, 11.898], [3.21, 1.814, 9.51], [8.255, 2.512, 11.198], [1.915, 0.639, 7.533], [9.534, 1.0, 5.741], [1.792, 3.168, 7.662], [2.84, 7.321, 5.158], [8.152, 7.243, 8.356], [7.395, 0.229, 7.959], [2.162, 9.77, 5.272], [4.149, 7.168, 7.459], [7.429, 4.682, 5.476], [3.195, 5.057, 6.242], [1.643, 8.293, 5.655], [7.152, 1.926, 12.193], [4.872, 6.578, 9.857], [9.048, 9.944, 5.473], [7.467, 2.858, 7.389], [7.346, 6.314, 12.019], [5.137, 3.642, 10.059], [4.102, 8.957, 13.839], [4.41, 3.12, 7.386], [1.981, 0.748, 5.887], [4.593, 2.11, 10.298], [0.632, 1.87, 9.643], [5.463, 9.0, 8.793], [1.832, 2.941, 11.83], [7.337, 3.072, 5.781], [9.196, 7.953, 7.327], [1.437, 8.235, 7.252], [9.445, 9.144, 10.304], [0.779, 8.595, 20.322], [9.311, 8.445, 18.237], [2.352, 0.528, 23.497], [0.6, 6.926, 23.921], [0.52, 5.53, 19.087], [2.356, 9.774, 21.913], [2.762, 6.552, 16.958], [5.853, 9.782, 21.909], [9.351, 0.529, 23.495], [5.852, 7.255, 22.11], [9.729, 9.758, 19.637], [5.852, 0.532, 23.493], [7.498, 3.407, 20.275], [3.187, 9.128, 17.946], [5.852, 2.005, 22.104], [4.119, 7.327, 18.483], [7.603, 8.368, 22.393], [7.603, 4.486, 23.866], [5.852, 5.781, 23.498], [0.604, 3.114, 22.395], [4.104, 4.485, 23.87], [2.514, 3.279, 18.224], [7.249, 4.271, 16.732], [4.267, 2.188, 18.478], [5.854, 0.882, 17.992], [4.151, 0.606, 19.848], [7.962, 5.902, 19.838], [8.99, 3.996, 17.771], [0.602, 4.484, 23.866], [9.353, 7.25, 22.1], [3.465, 1.095, 17.029], [7.605, 6.928, 23.92], [7.606, 8.724, 20.323], [7.603, 3.118, 22.392], [2.352, 7.247, 22.107], [5.841, 8.8, 18.468], [4.101, 8.366, 22.397], [9.316, 4.362, 19.712], [7.603, 9.736, 23.868], [0.601, 9.734, 23.864], [0.508, 3.287, 20.335], [2.352, 1.997, 22.105], [2.386, 2.153, 14.414], [3.916, 8.379, 20.291], [4.1, 6.927, 23.925], [7.927, 0.78, 16.966], [9.354, 2.0, 22.105], [3.712, 5.738, 19.659], [3.067, 7.887, 14.545], [2.115, 4.503, 19.723], [4.102, 3.118, 22.395], [5.842, 4.702, 19.821], [6.894, 9.77, 16.18], [2.458, 9.838, 19.734], [2.352, 5.778, 23.498], [5.852, 4.533, 21.911], [4.102, 1.677, 23.921], [4.104, 9.735, 23.87], [4.797, 9.968, 16.8], [7.601, 1.679, 23.918], [9.35, 9.778, 21.91], [4.364, 10.175, 14.893], [6.198, 10.245, 19.773], [9.353, 4.527, 21.909], [0.602, 1.675, 23.924], [5.855, 6.257, 18.518], [7.586, 7.422, 18.621], [4.253, 3.323, 20.279], [9.352, 5.78, 23.492], [4.93, 7.654, 16.329], [0.603, 8.363, 22.392], [2.355, 4.526, 21.914], [10.264, 9.056, 13.805], [7.361, 2.441, 16.078], [0.82, 0.356, 19.115], [6.024, 4.462, 12.933], [2.064, 4.64, 13.528], [1.228, 2.126, 16.474], [8.053, 0.465, 19.093], [8.234, 9.3, 13.599], [9.806, 7.409, 14.943], [5.536, 8.328, 13.424], [9.903, 5.513, 11.363], [3.98, 5.055, 11.778], [6.755, 10.114, 12.17], [6.914, 5.037, 14.91], [8.045, 6.355, 16.946], [5.707, 3.683, 18.033], [2.786, 1.11, 12.83], [9.804, 0.822, 16.484], [7.326, 7.572, 14.911], [0.124, 6.151, 16.736], [4.443, 1.832, 11.887]]}, "structure_after_r2SCAN": {"cell_angstrom": [10.5, 10.5, 29.0], "elements": "O O O O Si O O Si O Si O Si O O O O O Si Si O O Si Si Si O Si O O O Si O O O Si Si O O O Si O Si O O Si O Si O O Si O O O O O Si O O O O O O Si O Si Si O O O Si O O Si O O Hf O O O O O Hf O Hf Hf O O O Hf Hf O Hf Hf O O Hf Hf O O O O O O O O O Hf O O Hf Hf O O O O O O O Hf O O O Hf Hf Hf O Hf Hf O O O Hf O O O Hf O O O Hf O Hf O Hf O Sn O O La La La O O O O O O La O O O Sn O La La O", "tags": "111010101100111010101010011111110101000001110000000000011001110011110001112212122212112122222111111122121221212212112121112111222212211221112122111111111111111111111", "positions_angstrom": [[1.766, 6.702, 12.147], [8.206, 8.472, 9.485], [9.806, 2.652, 11.743], [5.884, 2.443, 5.347], [0.641, 1.857, 11.363], [0.564, 1.267, 5.262], [3.126, 9.751, 12.386], [8.22, 1.629, 8.147], [8.444, 6.032, 9.382], [4.36, 5.04, 10.142], [4.979, 0.571, 7.113], [3.121, 4.092, 7.53], [4.423, 5.576, 14.499], [0.345, 9.424, 9.243], [10.191, 8.281, 11.406], [8.508, 2.124, 5.108], [8.937, 10.499, 10.87], [9.2, 8.319, 5.724], [1.449, 8.293, 8.842], [8.0, 7.351, 5.118], [5.634, 0.942, 9.699], [5.835, 0.018, 8.366], [4.175, 6.924, 15.346], [1.862, 1.843, 8.624], [3.276, 1.653, 5.478], [4.386, 7.786, 8.908], [8.324, 2.158, 9.634], [3.234, 4.876, 8.959], [7.834, 4.23, 11.105], [0.577, 6.832, 11.158], [1.292, 4.908, 15.341], [0.907, 6.934, 9.557], [7.012, 6.582, 7.395], [8.406, 5.746, 11.001], [3.934, 6.487, 6.017], [2.989, 8.492, 9.362], [9.583, 1.3, 7.344], [5.411, 6.386, 5.323], [4.66, 1.943, 6.297], [0.157, 7.94, 5.075], [6.974, 6.236, 5.794], [0.828, 0.513, 12.359], [3.241, 1.833, 9.48], [8.308, 2.681, 11.153], [1.915, 0.639, 7.533], [9.534, 1.0, 5.741], [1.792, 3.168, 7.662], [2.84, 7.321, 5.158], [8.152, 7.243, 8.356], [7.395, 0.229, 7.959], [2.162, 9.77, 5.272], [4.149, 7.168, 7.459], [7.429, 4.682, 5.476], [3.195, 5.057, 6.242], [1.643, 8.293, 5.655], [7.241, 2.093, 12.182], [4.959, 6.56, 9.815], [9.048, 9.944, 5.473], [7.467, 2.858, 7.389], [7.475, 6.5, 12.052], [5.218, 3.602, 9.978], [4.098, 9.062, 13.511], [4.41, 3.12, 7.386], [1.981, 0.748, 5.887], [4.614, 2.114, 10.273], [0.709, 1.677, 9.742], [5.496, 8.994, 8.79], [1.952, 2.654, 11.84], [7.337, 3.072, 5.781], [9.196, 7.953, 7.327], [1.437, 8.235, 7.252], [9.505, 9.237, 10.144], [1.515, 9.006, 19.814], [10.056, 8.723, 17.796], [3.127, 0.894, 23.016], [1.375, 7.292, 23.44], [1.225, 5.964, 18.673], [3.13, 10.14, 21.432], [3.437, 6.74, 16.789], [6.628, 10.148, 21.428], [10.126, 0.895, 23.014], [6.628, 7.621, 21.629], [10.388, 10.111, 19.168], [6.627, 0.898, 23.012], [8.278, 3.75, 19.808], [3.84, 9.405, 17.51], [6.627, 2.371, 21.622], [4.905, 7.658, 18.082], [8.378, 8.734, 21.912], [8.378, 4.852, 23.385], [6.627, 6.147, 23.017], [1.379, 3.48, 21.914], [4.878, 4.851, 23.388], [3.256, 3.721, 17.8], [7.989, 4.611, 16.401], [4.952, 2.572, 18.052], [6.433, 1.174, 17.512], [4.812, 0.988, 19.401], [8.661, 6.227, 19.354], [9.755, 4.244, 17.365], [1.377, 4.85, 23.385], [10.128, 7.616, 21.619], [4.021, 1.451, 16.653], [8.38, 7.294, 23.439], [8.327, 9.054, 19.81], [8.378, 3.484, 21.911], [3.127, 7.613, 21.626], [6.575, 9.083, 17.864], [4.876, 8.732, 21.916], [10.084, 4.716, 19.285], [8.378, 10.102, 23.387], [1.376, 10.1, 23.382], [1.304, 3.673, 19.824], [3.127, 2.363, 21.624], [2.599, 2.427, 14.402], [4.808, 8.855, 19.797], [4.875, 7.293, 23.444], [8.384, 1.085, 16.419], [10.128, 2.366, 21.624], [4.55, 6.147, 19.334], [3.286, 7.94, 14.381], [2.872, 4.974, 19.272], [4.877, 3.484, 21.914], [6.614, 5.037, 19.379], [7.182, 10.246, 15.495], [3.145, 10.231, 19.277], [3.127, 6.144, 23.017], [6.627, 4.899, 21.43], [4.877, 2.043, 23.44], [4.879, 10.101, 23.389], [5.241, 10.363, 16.299], [8.376, 2.045, 23.437], [10.125, 10.144, 21.429], [4.38, 10.442, 14.406], [6.79, 10.493, 19.278], [10.128, 4.893, 21.428], [1.377, 2.041, 23.443], [6.613, 6.519, 17.937], [8.294, 7.744, 18.166], [5.017, 3.688, 19.806], [10.127, 6.146, 23.011], [5.447, 7.887, 15.791], [1.378, 8.729, 21.911], [3.13, 4.892, 21.433], [10.314, 9.497, 13.121], [7.993, 2.834, 15.595], [1.486, 0.752, 18.588], [6.154, 4.475, 13.022], [2.289, 4.76, 13.364], [1.544, 2.496, 16.504], [8.669, 0.717, 18.515], [8.382, 9.528, 13.185], [10.475, 8.173, 14.477], [5.543, 8.59, 12.97], [9.978, 5.674, 11.422], [4.119, 4.991, 11.715], [6.719, 10.362, 11.915], [7.288, 5.385, 14.691], [8.81, 6.727, 16.424], [6.482, 3.954, 17.625], [2.962, 1.161, 13.001], [10.282, 0.991, 15.968], [7.596, 7.756, 14.508], [0.819, 6.835, 16.427], [4.553, 1.755, 11.856]]}, "run_times": ["melt and quench of 2 cells with the learned potential PET-MAD, 64 runs (165 atoms): 2,073 to 5,273 s each on 4 vCPUs (AMD EPYC, Intel Xeon).", "r²SCAN relaxation, 128 runs (165 atoms): 131 to 2,076 s each on 16 vCPUs (AMD EPYC, Intel Xeon).", "HSE06 single point, 4 runs (165 atoms): 405 to 463 s each on 16 vCPUs (AMD EPYC)."]}